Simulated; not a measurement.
{"formula": "Sr2IrO5", "space_group": "Pnma", "property": "surface energy and band edges", "of": {"face": "(0 0 1)", "termination": "SrO, with 2 O at 1.08 Å beneath it as cut"}, "method": {"name": "r²SCAN on a slab, with HSE06 for the band edges that are marked so", "program": "dft", "known_error": "Magnets with a gap are untested, and on ten faces of other crystals ionisation energies were on average 0.8 eV too low in r²SCAN and 0.4 eV off in HSE06, and up to 1.7 and 1.1 too low."}, "notes": ["The slab was started in the crystal's magnetic order, and no other was tried at the face.", "The moments are sizes, for each element's outermost atoms, however deep those lie. Each is within a sphere whose radius is about 0.4 of its atom's shortest bond, so a change in that bond at the face changes the value by that alone.", "The cut breaks 20.4 Sr–O (2.45 to 2.70 Å) bonds per nm², for the two new faces together.", "The slab's atoms weren't shaken in DFT, so any distortion that orders the orbitals at the face may have been missed. In our tests with a U on six faces whose ions have a choice of orbitals, shaking lowered two surface energies, by 12 and 23%.", "The slab is bare and stoichiometric. A learned potential (PET-OMat) chose its cut and starting positions, from which r²SCAN relaxed it, with its middle held. A reconstruction may have been missed.", "The remaining notes are on the crystal's structure and ground state.", "With spin–orbit coupling a gap in r²SCAN is usually too narrow, so it needn't be nearer the real one than the gap without.", "The magnetic orders were compared without spin–orbit coupling, which is strong on Ir, and can change which is lowest.", "r²SCAN can choose the wrong magnetic order, or give one to a crystal that really has none."], "caution": "Some of these results are doubtful; see the notes after them.", "values": {"surface_energy_J_per_m2": 0.67, "ionisation_energy_eV": 3.77, "electron_affinity_eV": 2.99, "ionisation_energy_hse06_eV": 4.67, "electron_affinity_hse06_eV": 2.71, "gap_at_face_eV": 0.78, "tensile_surface_stress_averaged_over_directions_N_per_m": 0.7, "outer_atoms_move_out_from_slab_middle_A": {"O": -0.05, "Sr": -0.25}, "moment_within_spheres_of_topmost_atoms_μB": {"Ir": 1.04}, "their_moment_within_spheres_in_the_crystal_μB": {"Ir": 1.03}}, "structure": {"cell": {"a": 7.161, "b": 5.487, "c": 11.016}, "sites": [["Sr", "4c", 0.0199, 0.25, 0.2136], ["Sr", "4c", 0.3316, 0.25, 0.9184], ["Ir", "4c", 0.3205, 0.25, 0.5614], ["O", "4a", 0, 0, 0], ["O", "4c", 0.2139, 0.25, 0.3971], ["O", "4c", 0.4581, 0.25, 0.7069], ["O", "8d", 0.1623, 0.0014, 0.6127]], "relaxed_in": "r²SCAN", "starting_structure": "a calculated one from the Alexandria database", "slab": {"atoms": 64, "thickness_A": 22.0, "surface_cell": {"a": 5.49, "b": 7.16, "gamma": 90.0}}}, "ground_state": {"method": "r²SCAN", "program": "dft", "energy_above_hull_meV_per_atom": 2, "magnetic_order": "antiferromagnetic"}, "notes_on_the_results": {"notes": ["Relaxed in a learned potential, the crystal itself gains a little by distorting, which may have lowered this surface energy by up to 0.05 J/m².", "The surface stress isn't converged with thickness: a thinner slab gives 0.4 N/m.", "The values leave out spin–orbit coupling, which takes the crystal's gap from 0.78 to 0.67 eV, and can move both band edges.", "The remaining notes are on the crystal's structure and ground state.", "The ground state's band edges weren't searched for again with spin–orbit coupling, so its gap with that may be too wide.", "Without a U, the gap in r²SCAN of a compound with moments on an open d shell can be several times too narrow."]}, "run_times": {"this_property": ["The learned potential PET-OMat, first guess at the structure, which DFT may not use (32 atoms): 10 s on 4 vCPUs (AMD EPYC).", "The learned potential PET-OMat, screening and relaxations of candidate slabs, 4 runs: from 2.5 min (at most 96 atoms, 1 face) to 8.4 min (at most 96 atoms, 9 faces) on 16 vCPUs (AMD EPYC), summing to 22 min.", "r²SCAN relaxation in a fixed cell, 3 runs (spin-polarised, cell with vacuum): from 5 s (32 atoms, 20 k-points, 4 steps) to 8 s (64 atoms, 10 k-points, 6 steps) on one H100 GPU, summing to 21 s.", "r²SCAN relaxation in a fixed cell, 6 runs (spin-polarised, cell with vacuum): from 75 s (64 atoms, 20 k-points, 6 steps) to 4.9 min (64 atoms, 10 k-points, 7 steps) on 16 vCPUs, summing to 20 min.", "r²SCAN single point, 5 runs (spin-polarised): from 34 s (32 atoms, 9 k-points, cell with vacuum) to 6.4 min (64 atoms, 18 k-points, cell with vacuum) on 4 vCPUs, summing to 12 min.", "r²SCAN single point, 9 runs (spin-polarised, cell with vacuum): from 26 s (64 atoms, 6 k-points) to 5.4 min (96 atoms, 50 k-points) on 16 vCPUs, summing to 21 min.", "r²SCAN single point (32 atoms, 550 k-points, spin-polarised): 10 s on one H100 GPU.", "r²SCAN single point with band energies, 5 runs (spin-polarised): from 18 s (32 atoms, 64 k-points, bands at 1 k-point) to 7.1 min (96 atoms, 50 k-points, bands at 18 k-points, cell with vacuum) on 16 vCPUs, summing to 23 min.", "r²SCAN single point with band energies (32 atoms, 16 k-points, bands at 1 k-point, spin-polarised): 29 s on 4 vCPUs (AMD EPYC).", "HSE06 single point with band energies (32 atoms, 16 k-points, bands at 3 k-points, spin-polarised): 2.6 min on 16 vCPUs (AMD EPYC).", "HSE06 single point, 4 runs (spin-polarised, cell with vacuum): from 77 s (32 atoms, 9 k-points) to 9.7 min (64 atoms, 8 k-points) on 16 vCPUs (AMD EPYC), summing to 20 min.", "Together these used 30 vCPU-hours and 31 s of an H100.", "These runs were for 4 cuts of its faces together."]}}